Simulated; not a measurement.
{"formula": "CaP2S6", "space_group": "C2/c", "property": "lattice thermal conductivity", "of": {"temperature_K": 600}, "method": {"name": "the phonons' Boltzmann equation with three-phonon, four-phonon and isotope scattering, and wave-like tunnelling between branches, on forces from r²SCAN", "program": "The DFT code, phono3py 4.13 and FourPhonon 1.3, with our own scripts for the force constants", "known_error": "In our test of r²SCAN near 300 K on 7 crystals with such strongly damped phonons, it was typically a factor of 1.4 from the measured value, and mostly too low."}, "notes": ["The crystal is taken as perfectly ordered, and any mixing of its elements on one kind of site, as in a solid solution, would usually lower the conductivity, and greatly if their masses differ widely.", "The conductivity is a mean over directions, for the perfect lattice as it is at 0 K, whether or not that survives to this temperature.", "The force constants were fitted to the forces in 78 randomly displaced supercells, with Born charges found by perturbation theory with r²SCAN.", "The strongest bonds set the cubic forces' share, which says little of a loosely held atom.", "The carriers' medians are weighted by the heat that each mode carries, and that of the free path needn't be the product of the other two. These medians follow whichever modes still carry the heat, so more scattering can raise them.", "Branches are counted from the lowest at each wavevector.", "The phonons' mesh has 450 wavevectors, and a listed mode's share of the heat is that of all its equivalent wavevectors together. The modes nearest Γ also stand for the longer waves that the mesh misses, so their shares, and those of the lowest frequencies, depend on the mesh. The four-phonon rates are sampled at random, so the lifetime and share of a mode that is scattered mostly that way can be far off.", "Tunnelling between branches is in the conductivity, and is left out of the shares of the heat and of the medians.", "An element's sites are numbered in the order in which the structure lists them.", "Wavevectors q are in the reciprocal axes of the conventional cell.", "The remaining notes are on the crystal's structure and ground state.", "The gap in r²SCAN is typically 20 to 30% too narrow, by our tests."], "caution": "Some of these results are doubtful; see the notes after them.", "structure": {"cell": {"a": 12.207, "b": 12.173, "c": 5.93, "beta": 103.18}, "sites": [["Ca", "4e", 0, 0.1313, 0.25], ["P", "8f", 0.21, 0.4216, 0.2524], ["S", "8f", 0.1209, 0.0803, 0.6998], ["S", "8f", 0.134, 0.2908, 0.0971], ["S", "8f", 0.1469, 0.434, 0.5568]], "relaxed_in": "r²SCAN", "starting_structure": "a calculated one from the Alexandria database"}, "values": {"conductivity_W_per_m_K": 0.73, "conductivity_by_axis_W_per_m_K": {"a": 0.58, "b": 0.58, "c": 1.0}, "isotopically_pure_conductivity_W_per_m_K": 0.73, "conductivity_in_100_nm_grains_W_per_m_K": 0.7, "conductivity_by_axis_within_one_100_nm_grain_W_per_m_K": {"a": 0.56, "b": 0.55, "c": 0.98}, "frequency_below_which_heat_is_carried_in_100_nm_grains_cm-1": {"50%": 59, "90%": 461}, "percent_of_heat_by_the_lowest_three_branches_in_100_nm_grains": 48, "lattice_thermal_diffusivity_mm2_per_s": 0.44, "isochoric_heat_capacity_MJ_per_m3_K": 1.66, "heat_carriers": {"median_free_path_nm": 1.7, "median_speed_km_per_s": 2.0, "median_lifetime_ps": 1.0, "percent_of_heat_capacity_that_carries_half_the_heat": 2.4}, "frequency_below_which_heat_is_carried_cm-1": {"50%": 50, "90%": 451}, "percent_of_heat_by_frequency_cm-1": {"0 to 100": 65, "100 to 200": 10, "200 to 300": 5, "300 to 400": 2, "400 to 500": 10, "500 to 600": 7, "over 600": 1}, "percent_of_heat_by_branch": {"1": 20, "2": 17, "3": 15, "4": 3, "5": 2, "6": 2, "7 to 54": 40}, "modes_that_carry_the_most_heat": [{"branch": 1, "at": "q = (1/5, 0, 0)", "equivalent_wavevectors": 2, "frequency_cm-1": 10, "speed_km_per_s": 2.7, "lifetime_ps": 26, "percent_of_heat": 3.5}, {"branch": 3, "at": "q = (0, 1/5, 0)", "equivalent_wavevectors": 2, "frequency_cm-1": 22, "speed_km_per_s": 4.0, "lifetime_ps": 9.5, "percent_of_heat": 2.7}, {"branch": 2, "at": "q = (1/5, 1/5, 0)", "equivalent_wavevectors": 4, "frequency_cm-1": 19, "speed_km_per_s": 2.5, "lifetime_ps": 9.5, "percent_of_heat": 1.9}, {"branch": 1, "at": "q = (0, 0, 1/9)", "equivalent_wavevectors": 2, "frequency_cm-1": 11, "speed_km_per_s": 2.1, "lifetime_ps": 20, "percent_of_heat": 1.8}, {"branch": 3, "at": "q = (1/5, 0, 0)", "equivalent_wavevectors": 2, "frequency_cm-1": 25, "speed_km_per_s": 4.3, "lifetime_ps": 5.0, "percent_of_heat": 1.6}, {"branch": 3, "at": "q = (0, 0, 1/9)", "equivalent_wavevectors": 2, "frequency_cm-1": 30, "speed_km_per_s": 3.9, "lifetime_ps": 4.5, "percent_of_heat": 1.4}, {"branch": 2, "at": "q = (0, 1/5, 0)", "equivalent_wavevectors": 2, "frequency_cm-1": 13, "speed_km_per_s": 2.3, "lifetime_ps": 14, "percent_of_heat": 1.3}, {"branch": 1, "at": "q = (1/5, 1/5, 0)", "equivalent_wavevectors": 4, "frequency_cm-1": 15, "speed_km_per_s": 2.0, "lifetime_ps": 9.2, "percent_of_heat": 1.2}], "heat_capacity_weighted_anharmonic_linewidth_percent_of_frequency": 8.0, "cubic_forces_at_classical_thermal_displacements_percent_of_harmonic": 24, "four_phonon_percent_of_heat_carrying_phonons_scattering": 26, "tunnelling_percent_of_conductivity": 43}, "ground_state": {"method": "r²SCAN", "program": "dft", "energy_above_hull_meV_per_atom": 90, "magnetic_order": "none"}, "notes_on_the_results": {"notes": ["The conductivity would be 22% higher without four-phonon scattering, and unchanged in the relaxation-time approximation.", "Our own correction for the longest sound waves, which phono3py's mesh samples poorly, gives 6% of the conductivity.", "The grains' walls are taken to scatter every phonon. The conductivity in grains includes 0.32 W/(m K) of tunnelling, which was calculated again with the walls' scattering added to the modes' widths. The values by axis within one grain include tunnelling.", "Tunnelling isn't calculated again for the mean values without four-phonon scattering and with one isotope of each element, but is held at 0.32 W/(m K).", "By the fitted force constants, the lowest optical mode at Γ is 49 cm⁻¹, with 47% of its kinetic energy on S (21% on S2 and 13% on S3), 36% on Ca and 17% on P; and the lowest mode of the waves that double the cell, at q = (0, 0, 1/2), is 27 cm⁻¹, with 55% of its kinetic energy on S (24% on S1 and 23% on S2), 33% on Ca and 11% on P. Under 40 cm⁻¹ the fit can be off by tens of cm⁻¹, and can hide a weak instability. A mode can be low because its atoms are heavy, so these shares needn't show which atom is held most loosely.", "At 600 K its phonons are strongly damped. Heat then also shifts their frequencies, which is left out, and can change the value by a third or more.", "A separate calculation of its harmonic spectrum, by frozen waves, found no imaginary mode at its own wavevectors."]}, "run_times": {"this_property": ["Drawing of randomly displaced supercells: 1 s on 4 vCPUs (AMD EPYC).", "r²SCAN single point, 82 runs: from 4 s (54 atoms, 4 k-points) to 32 s (90 atoms, 9 k-points) on 16 vCPUs, summing to 19 min.", "r²SCAN DFPT permittivity and Born charges with their ground state (18 atoms, 40 k-points, further k-points of its own for the field's response): 29 s on 16 vCPUs (Intel Xeon).", "phono3py and FourPhonon, phonon Boltzmann transport with three-phonon scattering and randomly sampled four-phonon processes, after a fit of force constants to given forces (18 atoms, 450 three-phonon q-points): 5.8 min on 16 vCPUs (AMD EPYC).", "Together these used 6.7 vCPU-hours."]}}